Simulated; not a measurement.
{"formula": "La2Ga5Al", "space_group": "Amm2", "property": "electric field gradients and quadrupole couplings", "method": {"name": "r²SCAN", "program": "dft", "known_error": "In our tests on 74 crystals, 83 quadrupole couplings of various elements lay typically 10% from the measured ones, and within 25% four times in five, though small ones can be far off."}, "notes": ["The gradients are for atoms at rest. Vzz is the tensor's principal value of largest size. A coupling is the size of eQVzz/h, for the isotope's tabulated quadrupole moment Q (Stone, IAEA, INDC(NDS)-0833, 2021). A site's number counts its element's sites in the structure's order."], "caution": "Some of these results are doubtful; see the notes after them.", "values": {"sites": {"La1": {"Vzz_1e21_V_per_m2": -3.04, "asymmetry": 0.09, "isotope": "139La", "quadrupole_coupling_size_MHz": 15.2, "highest_NQR_line_MHz": 3.24}, "La2": {"Vzz_1e21_V_per_m2": -1.94, "asymmetry": 0.65, "isotope": "139La", "quadrupole_coupling_size_MHz": 9.67, "highest_NQR_line_MHz": 1.98}, "Ga1": {"Vzz_1e21_V_per_m2": 0.64, "asymmetry": 0.95, "isotope": "69Ga", "quadrupole_coupling_size_MHz": 2.64, "highest_NQR_line_MHz": 1.51}, "Ga2": {"Vzz_1e21_V_per_m2": 0.58, "asymmetry": 0.29, "isotope": "69Ga", "quadrupole_coupling_size_MHz": 2.38, "highest_NQR_line_MHz": 1.21}, "Ga3": {"Vzz_1e21_V_per_m2": -2.39, "asymmetry": 0.29, "isotope": "69Ga", "quadrupole_coupling_size_MHz": 9.89, "highest_NQR_line_MHz": 5.02}, "Al": {"Vzz_1e21_V_per_m2": -0.41, "asymmetry": 0.2, "Vzz_axis": "along c", "isotope": "27Al", "quadrupole_coupling_size_MHz": 1.44, "highest_NQR_line_MHz": 0.429}}}, "structure": {"cell": {"a": 4.493, "b": 6.69, "c": 11.566}, "sites": [["La", "2a", 0, 0, 0], ["La", "2b", 0.5, 0, 0.3328], ["Ga", "2a", 0, 0, 0.5312], ["Ga", "4d", 0, 0.2062, 0.737], ["Ga", "4e", 0.5, 0.208, 0.595], ["Al", "2b", 0.5, 0, 0.7967]], "relaxed_in": "r²SCAN", "starting_structure": "a calculated one from the Open Quantum Materials Database"}, "ground_state": {"method": "r²SCAN", "program": "dft", "energy_above_hull_meV_per_atom": 45, "magnetic_order": "none"}, "notes_on_the_results": {"notes": ["By Löwdin's projections, Al's p orbital along the axis of Vzz holds 0.70 electrons, and the two across it 0.65 each on average. These counts move charge from anions to cations, so they compare only between sites with like neighbours, and to about 0.03 electron. In our tests an imbalance of under 0.2 electron followed the gradient poorly.", "At La1, La2, Ga1, Ga2 and Ga3, a coarser mesh of k-points may change the gradient by up to a quarter, or by 0.04 × 10²¹ V/m² where it is small.", "Where the asymmetry is near 1, Vzz's sign and axis say little."]}, "run_times": {"this_property": ["r²SCAN single point with electric field gradients, 2 runs (8 atoms): 18 s (1,080 k-points) and 30 s (2,304 k-points) on 16 vCPUs (AMD EPYC).", "r²SCAN single point (8 atoms, 480 k-points): 42 s on 4 vCPUs (AMD EPYC).", "Together these used 16 vCPU-minutes."]}}